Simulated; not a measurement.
{"formula": "La2FeRuSi2", "space_group": "P-4m2", "property": "altermagnetism and spin splitting", "method": {"name": "r²SCAN", "program": "dft", "known_error": "Its classing of a given order agreed with a second analysis for all 137 antiferromagnets in our tests, so it is as sure as the calculated order and structure."}, "notes": ["In the calculated order, spins are opposed in all of the Fe–Fe pairs at 4.19 Å and in none at 5.93 Å. The real crystal's pattern can be another.", "The remaining notes are on the crystal's structure and ground state.", "r²SCAN puts the magnetic metals Cr, Fe and Co too low in energy beside many of their compounds, so one that has been made can seem unstable, most of all where that element is among its competing phases.", "r²SCAN can give a metal moments that are too large, or that the real one lacks, and can choose the wrong order."], "values": {"is_altermagnet": false, "largest_spin_moment_within_a_sphere_μB": 1.15}, "structure": {"cell": {"a": 4.19, "c": 7.124}, "sites": [["La", "2g", 0, 0.5, 0.3116], ["Fe", "1a", 0, 0, 0], ["Ru", "1b", 0.5, 0.5, 0], ["Si", "2g", 0, 0.5, 0.8377]], "relaxed_in": "r²SCAN", "starting_structure": "a calculated one from the Open Quantum Materials Database"}, "ground_state": {"method": "r²SCAN", "program": "dft", "energy_above_hull_meV_per_atom": 75, "magnetic_order": "antiferromagnetic"}, "notes_on_the_results": {"notes": ["It isn't an altermagnet, since a translation takes one spin's atoms to the other's, which makes the two spins' bands the same at every k-point. None of the orders that were searched is one."]}}